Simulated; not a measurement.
{"material": "β-Al₁.₅In₀.₂₅Ga₀.₂₅O₃/β-Al₁.₅Ga₀.₅O₃ on β-Al₁.₂₅Ga₀.₇₅O₃(010)", "family": "junctions of β-Ga₂O₃'s alloys", "design": {"substrate": "beta-Al1.25Ga0.75O3", "face": "010", "first": "beta-Al1.5In0.25Ga0.25O3", "second": "beta-Al1.5Ga0.5O3"}, "junction": "β-Al₁.₅In₀.₂₅Ga₀.₂₅O₃/β-Al₁.₅Ga₀.₅O₃ on β-Al₁.₂₅Ga₀.₇₅O₃(010)", "structure": "β-gallia", "substrate": "β-Al₁.₂₅Ga₀.₇₅O₃", "face": "(010)", "method": {"program": "dft", "version": "0.2.0 for most permittivities and relaxations of superlattices", "settings": "PAW at 520 eV. Each layer is relaxed in r²SCAN as a strained bulk crystal. Its band edges are those of a dielectric-dependent hybrid, which is PBE0 with its share of exact exchange set once to the inverse of the layer's electronic permittivity in r²SCAN. r²SCAN adds the shifts from a finer k-mesh and from spin–orbit coupling. The potentials at the atoms of an r²SCAN superlattice line up the two layers, whose middles are held while the interfaces relax, and the barriers are the mean of its two interfaces'."}, "check_against_measurements": {"summary": "The barrier for electrons was compared with 10 measured junctions of β-(Al,Ga)₂O₃ on β-Ga₂O₃ (Bhuiyan et al., 2020, 2021 and 2023; Wakabayashi et al., 2018), each a valence offset from photoemission plus measured gaps, with up to 52% Al, which was rounded to eighths. Its mean error was 0.07 eV in a value and 0.12 eV in a change between two junctions, but nine of the ten come from one laboratory and are uncertain by 0.15 to 0.2 eV, and four are on (100), which isn't offered here since its calculated value depends by up to 0.2 eV on where the alloy's cell is cut. The barrier for holes, on which the type of alignment rests, failed its check, and the face's effect, alloys with In or more Al, other substrates and the gaps are unchecked.", "properties": {"barrier for electrons": {"bar": "met", "least_change_taken_as_resolved": "0.2 eV"}}, "failed": {"barrier for holes": "an error in a change of 0.133 eV, against a bar of 0.06 and 0.125 for predicting no change"}}, "warnings": "An alloy is one small ordered cell, the interfaces are undoped, and the atoms don't vibrate. Whether a layer could be grown, or would relax its strain, separate or take another structure, is untested.", "definitions": "The barrier for electrons is the second layer's conduction edge less the first's, and that for holes is the first's valence edge less the second's. Of the four methods, the last is the result, and the only one that the check against measurements speaks of. The substrate only sets the lattice in the plane. Strain is positive under tension, against a lattice that in an alloy is interpolated linearly between calculated ones.", "barriers_from_the_first_layer_into_the_second_eV": {"r²SCAN": {"electrons": 0.551, "holes": -0.11}, "HSE06": {"electrons": 0.577, "holes": -0.094}, "dielectric-dependent hybrid": {"electrons": 0.61, "holes": -0.051}, "that hybrid with spin–orbit coupling": {"electrons": 0.61, "holes": -0.051}}, "calculated_alignment": "between straddling and staggered, as one barrier is under 0.1 eV", "layers": [{"material": "β-Al₁.₅In₀.₂₅Ga₀.₂₅O₃", "is_an_ordered_model_of_an_alloy": true, "strains_along_the_cell_vectors_in_the_plane_percent": [-0.51, -1.04], "principal_strains_in_the_plane_percent": [-1.36, -0.38], "strain_along_the_growth_percent": 0.59, "mean_bonds_A": {"In–O": 2.118, "Al–O": 1.941, "Al–O in tetrahedra": 1.773, "Ga–O in tetrahedra": 1.82}, "electronic_permittivity_r2scan": 3.2, "share_of_exact_exchange": 0.312, "orbitals_of_the_edges_r2scan": {"valence": {"O 2p": 0.978, "Al 3p": 0.013}, "conduction": {"O 2s": 0.28, "O 2p": 0.119, "In 5s": 0.21, "Al 3s": 0.2, "Al 3p": 0.021, "Ga 4s": 0.162}}, "gap_eV": {"r²SCAN": 3.972, "HSE06": 5.063, "dielectric-dependent hybrid": 6.443, "that hybrid with spin–orbit coupling": 6.444}, "structure_before_relaxing_A": {"symbols": ["O", "O", "O", "O", "O", "O", "O", "O", "O", "O", "O", "O", "In", "Al", "Al", "Al", "Al", "Al", "Ga", "Al"], "cell": [[5.69, 0.0, 0.0], [-2.888699, 11.621361, 0.0], [0.0, 0.0, 3.004729]], "positions": [[0.149265, 1.917525, 0.0], [2.703725, 2.010496, 0.0], [0.029535, 5.764195, 0.0], [2.771766, 5.857166, 0.0], [0.097576, 9.610866, 0.0], [2.652036, 9.703837, 0.0], [4.216115, 0.046485, 1.502365], [1.541925, 3.800185, 1.502365], [4.096386, 3.893156, 1.502365], [-1.295085, 7.728205, 1.502365], [1.259375, 7.821176, 1.502365], [-1.414815, 11.574876, 1.502365], [2.921182, 3.951263, 0.0], [-0.119882, 7.670099, 0.0], [1.324468, 1.859418, 1.502365], [1.476833, 9.761944, 1.502365], [4.263567, 1.045923, 0.0], [-1.462266, 10.575439, 0.0], [-0.017917, 4.764758, 1.502365], [2.819217, 6.856603, 1.502365]]}, "structure_after_relaxing_A": {"symbols": ["O", "O", "O", "O", "O", "O", "O", "O", "O", "O", "O", "O", "In", "Al", "Al", "Al", "Al", "Al", "Ga", "Al"], "cell": [[5.69, 0.0, 0.0], [-2.888699, 11.621361, 0.0], [0.0, 0.0, 3.006726]], "positions": [[0.126576, 1.695355, 0.0], [2.650527, 1.798884, 0.0], [0.090534, 5.911208, 0.0], [2.817257, 6.12178, 0.0], [0.07926, 9.643077, 0.0], [2.624079, 9.744737, 0.0], [4.19678, 0.011341, 1.503363], [1.408071, 3.660106, 1.503363], [4.276733, 3.821657, 1.503363], [-1.235292, 7.779988, 1.503363], [1.28068, 7.917762, 1.503363], [-1.455391, 11.45367, 1.503363], [2.890786, 3.980568, 0.0], [-0.076581, 7.764045, 0.0], [1.266085, 1.68416, 1.503363], [1.452598, 9.807349, 1.503363], [4.226165, 0.94201, 0.0], [-1.487795, 10.538588, 0.0], [0.027445, 4.878456, 1.503363], [2.854489, 7.058875, 1.503363]]}}, {"material": "β-Al₁.₅Ga₀.₅O₃", "is_an_ordered_model_of_an_alloy": true, "strains_along_the_cell_vectors_in_the_plane_percent": [0.41, 0.47], "principal_strains_in_the_plane_percent": [0.4, 0.49], "strain_along_the_growth_percent": -0.61, "mean_bonds_A": {"Al–O": 1.93, "Al–O in tetrahedra": 1.773, "Ga–O in tetrahedra": 1.839}, "electronic_permittivity_r2scan": 3.16, "share_of_exact_exchange": 0.317, "orbitals_of_the_edges_r2scan": {"valence": {"O 2p": 0.98, "Al 3p": 0.01}, "conduction": {"O 2s": 0.297, "O 2p": 0.087, "Al 3s": 0.255, "Al 3p": 0.016, "Ga 4s": 0.34, "Ga 4p": 0.005}}, "gap_eV": {"r²SCAN": 4.413, "HSE06": 5.546, "dielectric-dependent hybrid": 7.002, "that hybrid with spin–orbit coupling": 7.003}, "structure_before_relaxing_A": {"symbols": ["O", "O", "O", "O", "O", "O", "O", "O", "O", "O", "O", "O", "Al", "Al", "Al", "Al", "Al", "Al", "Ga", "Ga"], "cell": [[5.69, 0.0, 0.0], [-2.888699, 11.621361, 0.0], [0.0, 0.0, 2.934183]], "positions": [[0.149265, 1.917525, 0.0], [2.703725, 2.010496, 0.0], [0.029535, 5.764195, 0.0], [2.771766, 5.857166, 0.0], [0.097576, 9.610866, 0.0], [2.652036, 9.703837, 0.0], [4.216115, 0.046485, 1.467092], [1.541925, 3.800185, 1.467092], [4.096386, 3.893156, 1.467092], [-1.295085, 7.728205, 1.467092], [1.259375, 7.821176, 1.467092], [-1.414815, 11.574876, 1.467092], [2.921182, 3.951263, 0.0], [-0.119882, 7.670099, 0.0], [1.324468, 1.859418, 1.467092], [1.476833, 9.761944, 1.467092], [4.263567, 1.045923, 0.0], [-1.462266, 10.575439, 0.0], [-0.017917, 4.764758, 1.467092], [2.819217, 6.856603, 1.467092]]}, "structure_after_relaxing_A": {"symbols": ["O", "O", "O", "O", "O", "O", "O", "O", "O", "O", "O", "O", "Al", "Al", "Al", "Al", "Al", "Al", "Ga", "Ga"], "cell": [[5.69, 0.0, 0.0], [-2.888699, 11.621361, 0.0], [0.0, 0.0, 2.924067]], "positions": [[0.164931, 1.830155, 0.0], [2.722509, 1.979024, 0.0], [0.031636, 5.846595, 0.0], [2.769665, 5.774766, 0.0], [0.078792, 9.642337, 0.0], [2.636369, 9.791207, 0.0], [4.213807, 0.07129, 1.462034], [1.549277, 3.73314, 1.462034], [4.065857, 3.868992, 1.462034], [-1.264556, 7.75237, 1.462034], [1.252024, 7.888222, 1.462034], [-1.412506, 11.550071, 1.462034], [2.890907, 3.911079, 0.0], [-0.089606, 7.710282, 0.0], [1.346047, 1.796006, 1.462034], [1.455253, 9.825356, 1.462034], [4.271743, 1.048591, 0.0], [-1.470443, 10.57277, -0.0], [-0.021691, 4.749817, 1.462034], [2.822992, 6.871544, 1.462034]]}}], "superlattice": {"thicknesses_A": {"β-Al₁.₅Ga₀.₅O₃": 10.2, "β-Al₁.₅In₀.₂₅Ga₀.₂₅O₃": 10.5}, "atoms_held": [2, 5, 9, 12, 16, 19, 22, 25, 29, 32, 36, 39, 44, 47, 50, 53, 58, 61, 64, 67, 71, 74, 78, 81, 85, 88, 93, 96, 100, 103, 107, 110, 113, 116, 121, 124, 127, 130, 135, 138], "structure_before_relaxing_A": {"symbols": ["O", "O", "O", "O", "O", "O", "O", "O", "O", "O", "O", "O", "O", "O", "O", "O", "O", "O", "O", "O", "O", "O", "O", "O", "O", "O", "O", "O", "O", "O", "O", "O", "O", "O", "O", "O", "O", "O", "O", "O", "O", "O", "Al", "Al", "Al", "Al", "Al", "Al", "Al", "Al", "Al", "Al", "Al", "Al", "Al", "Al", "Al", "Al", "Al", "Al", "Al", "Al", "Al", "Ga", "Ga", "Ga", "Ga", "Ga", "Ga", "Ga", "O", "O", "O", "O", "O", "O", "O", "O", "O", "O", "O", "O", "O", "O", "O", "O", "O", "O", "O", "O", "O", "O", "O", "O", "O", "O", "O", "O", "O", "O", "O", "O", "O", "O", "O", "O", "O", "O", "O", "O", "O", "O", "In", "In", "In", "Al", "Al", "Al", "Al", "Al", "Al", "Al", "Al", "Al", "Al", "Al", "Al", "Al", "Al", "Al", "Al", "Al", "Al", "Ga", "Ga", "Ga", "Ga", "Al", "Al", "Al"], "cell": [[5.69, 0.0, 0.0], [-2.888699, 11.621361, 0.0], [0.0, 0.0, 20.757776]], "positions": [[0.164931, 1.830155, -0.0], [0.164931, 1.830155, 2.924067], [0.164931, 1.830155, 5.848134], [0.164931, 1.830155, 8.772201], [2.722509, 1.979024, 2.924067], [2.722509, 1.979024, 5.848134], [2.722509, 1.979024, 8.772201], [0.031636, 5.846595, -0.0], [0.031636, 5.846595, 2.924067], [0.031636, 5.846595, 5.848134], [0.031636, 5.846595, 8.772201], [2.769665, 5.774766, 2.924067], [2.769665, 5.774766, 5.848134], [2.769665, 5.774766, 8.772201], [0.078792, 9.642337, -0.0], [0.078792, 9.642337, 2.924067], [0.078792, 9.642337, 5.848134], [0.078792, 9.642337, 8.772201], [2.636369, 9.791207, 2.924067], [2.636369, 9.791207, 5.848134], [2.636369, 9.791207, 8.772201], [4.213807, 0.07129, 1.462034], [4.213807, 0.07129, 4.386101], [4.213807, 0.07129, 7.310168], [1.549277, 3.73314, 1.462034], [1.549277, 3.73314, 4.386101], [1.549277, 3.73314, 7.310168], [1.549277, 3.73314, 10.234235], [4.065857, 3.868992, 1.462034], [4.065857, 3.868992, 4.386101], [4.065857, 3.868992, 7.310168], [-1.264556, 7.75237, 1.462034], [-1.264556, 7.75237, 4.386101], [-1.264556, 7.75237, 7.310168], [-1.264556, 7.75237, 10.234235], [1.252024, 7.888222, 1.462034], [1.252024, 7.888222, 4.386101], [1.252024, 7.888222, 7.310168], [-1.412506, 11.550071, 1.462034], [-1.412506, 11.550071, 4.386101], [-1.412506, 11.550071, 7.310168], [-1.412506, 11.550071, 10.234235], [2.890907, 3.911079, -0.0], [2.890907, 3.911079, 2.924067], [2.890907, 3.911079, 5.848134], [2.890907, 3.911079, 8.772201], [-0.089606, 7.710282, 2.924067], [-0.089606, 7.710282, 5.848134], [-0.089606, 7.710282, 8.772201], [1.346047, 1.796006, 1.462034], [1.346047, 1.796006, 4.386101], [1.346047, 1.796006, 7.310168], [1.455253, 9.825356, 1.462034], [1.455253, 9.825356, 4.386101], [1.455253, 9.825356, 7.310168], [1.455253, 9.825356, 10.234235], [4.271743, 1.048591, -0.0], [4.271743, 1.048591, 2.924067], [4.271743, 1.048591, 5.848134], [4.271743, 1.048591, 8.772201], [-1.470443, 10.57277, 2.924067], [-1.470443, 10.57277, 5.848134], [-1.470443, 10.57277, 8.772201], [-0.021691, 4.749817, 1.462034], [-0.021691, 4.749817, 4.386101], [-0.021691, 4.749817, 7.310168], [2.822992, 6.871544, 1.462034], [2.822992, 6.871544, 4.386101], [2.822992, 6.871544, 7.310168], [2.822992, 6.871544, 10.234235], [0.126576, 1.695355, 11.737598], [0.126576, 1.695355, 14.744324], [0.126576, 1.695355, 17.75105], [2.650527, 1.798884, 11.737598], [2.650527, 1.798884, 14.744324], [2.650527, 1.798884, 17.75105], [2.650527, 1.798884, 0.0], [0.090534, 5.911208, 11.737598], [0.090534, 5.911208, 14.744324], [0.090534, 5.911208, 17.75105], [2.817257, 6.12178, 11.737598], [2.817257, 6.12178, 14.744324], [2.817257, 6.12178, 17.75105], [2.817257, 6.12178, 0.0], [0.07926, 9.643077, 11.737598], [0.07926, 9.643077, 14.744324], [0.07926, 9.643077, 17.75105], [2.624079, 9.744737, 11.737598], [2.624079, 9.744737, 14.744324], [2.624079, 9.744737, 17.75105], [2.624079, 9.744737, 0.0], [4.19678, 0.011341, 10.234234], [4.19678, 0.011341, 13.24096], [4.19678, 0.011341, 16.247686], [4.19678, 0.011341, 19.254412], [1.408071, 3.660106, 13.24096], [1.408071, 3.660106, 16.247686], [1.408071, 3.660106, 19.254412], [4.276733, 3.821657, 10.234234], [4.276733, 3.821657, 13.24096], [4.276733, 3.821657, 16.247686], [4.276733, 3.821657, 19.254412], [-1.235292, 7.779988, 13.24096], [-1.235292, 7.779988, 16.247686], [-1.235292, 7.779988, 19.254412], [1.28068, 7.917762, 10.234234], [1.28068, 7.917762, 13.24096], [1.28068, 7.917762, 16.247686], [1.28068, 7.917762, 19.254412], [-1.455391, 11.45367, 13.24096], [-1.455391, 11.45367, 16.247686], [-1.455391, 11.45367, 19.254412], [2.890786, 3.980568, 11.737598], [2.890786, 3.980568, 14.744324], [2.890786, 3.980568, 17.75105], [-0.076581, 7.764045, 11.737598], [-0.076581, 7.764045, 14.744324], [-0.076581, 7.764045, 17.75105], [-0.076581, 7.764045, 0.0], [1.266085, 1.68416, 10.234234], [1.266085, 1.68416, 13.24096], [1.266085, 1.68416, 16.247686], [1.266085, 1.68416, 19.254412], [1.452598, 9.807349, 13.24096], [1.452598, 9.807349, 16.247686], [1.452598, 9.807349, 19.254412], [4.226165, 0.94201, 11.737598], [4.226165, 0.94201, 14.744324], [4.226165, 0.94201, 17.75105], [-1.487795, 10.538588, 11.737598], [-1.487795, 10.538588, 14.744324], [-1.487795, 10.538588, 17.75105], [-1.487795, 10.538588, 0.0], [0.027445, 4.878456, 10.234234], [0.027445, 4.878456, 13.24096], [0.027445, 4.878456, 16.247686], [0.027445, 4.878456, 19.254412], [2.854489, 7.058875, 13.24096], [2.854489, 7.058875, 16.247686], [2.854489, 7.058875, 19.254412]]}, "structure_after_relaxing_A": {"symbols": ["O", "O", "O", "O", "O", "O", "O", "O", "O", "O", "O", "O", "O", "O", "O", "O", "O", "O", "O", "O", "O", "O", "O", "O", "O", "O", "O", "O", "O", "O", "O", "O", "O", "O", "O", "O", "O", "O", "O", "O", "O", "O", "Al", "Al", "Al", "Al", "Al", "Al", "Al", "Al", "Al", "Al", "Al", "Al", "Al", "Al", "Al", "Al", "Al", "Al", "Al", "Al", "Al", "Ga", "Ga", "Ga", "Ga", "Ga", "Ga", "Ga", "O", "O", "O", "O", "O", "O", "O", "O", "O", "O", "O", "O", "O", "O", "O", "O", "O", "O", "O", "O", "O", "O", "O", "O", "O", "O", "O", "O", "O", "O", "O", "O", "O", "O", "O", "O", "O", "O", "O", "O", "O", "O", "In", "In", "In", "Al", "Al", "Al", "Al", "Al", "Al", "Al", "Al", "Al", "Al", "Al", "Al", "Al", "Al", "Al", "Al", "Al", "Al", "Ga", "Ga", "Ga", "Ga", "Al", "Al", "Al"], "cell": [[5.69, 0.0, 0.0], [-2.888699, 11.621361, 0.0], [0.0, 0.0, 20.757776]], "positions": [[0.162946, 1.761232, -0.02332], [0.16683, 1.81886, 2.908807], [0.164931, 1.830155, 5.848134], [0.166571, 1.767087, 8.774323], [2.723223, 1.976951, 2.912907], [2.722509, 1.979024, 5.848134], [2.719542, 1.952815, 8.763844], [0.055593, 5.879682, 0.007648], [0.028562, 5.847975, 2.924472], [0.031636, 5.846595, 5.848134], [0.053682, 5.889951, 8.748612], [2.759678, 5.785836, 2.902041], [2.769665, 5.774766, 5.848134], [2.77455, 5.794809, 8.824985], [0.072496, 9.629665, -0.03506], [0.075544, 9.637085, 2.916562], [0.078792, 9.642337, 5.848134], [0.079278, 9.645952, 8.77217], [2.632958, 9.793473, 2.918109], [2.636369, 9.791207, 5.848134], [2.630558, 9.773374, 8.783797], [4.20677, 0.055185, 1.444227], [4.213807, 0.07129, 4.386101], [4.212355, 0.062941, 7.307972], [1.540794, 3.737611, 1.453166], [1.549277, 3.73314, 4.386101], [1.546386, 3.732995, 7.300875], [1.494888, 3.692872, 10.114219], [4.049069, 3.903207, 1.478034], [4.065857, 3.868992, 4.386101], [4.06579, 3.8812, 7.277515], [-1.271052, 7.747591, 1.441895], [-1.264556, 7.75237, 4.386101], [-1.270344, 7.756891, 7.313218], [-1.237148, 7.785087, 10.256038], [1.250951, 7.890253, 1.447299], [1.252024, 7.888222, 4.386101], [1.254429, 7.891986, 7.309325], [-1.411933, 11.52674, 1.442499], [-1.412506, 11.550071, 4.386101], [-1.413367, 11.533629, 7.31572], [-1.433248, 11.497966, 10.26147], [2.878206, 3.914098, 0.035356], [2.885038, 3.914607, 2.933584], [2.890907, 3.911079, 5.848134], [2.886023, 3.896997, 8.710998], [-0.09484, 7.711166, 2.913799], [-0.089606, 7.710282, 5.848134], [-0.086231, 7.736939, 8.771991], [1.344969, 1.773098, 1.437938], [1.346047, 1.796006, 4.386101], [1.344101, 1.773739, 7.31757], [1.457653, 9.814613, 1.448173], [1.455253, 9.825356, 4.386101], [1.456228, 9.823699, 7.309299], [1.45307, 9.818324, 10.256376], [4.256615, 1.015455, -0.036537], [4.2705, 1.035879, 2.909555], [4.271743, 1.048591, 5.848134], [4.262178, 1.021414, 8.785499], [-1.471699, 10.570112, 2.918581], [-1.470443, 10.57277, 5.848134], [-1.478381, 10.55591, 8.780196], [-0.029444, 4.761933, 1.456986], [-0.021691, 4.749817, 4.386101], [-0.022898, 4.758195, 7.310089], [2.816459, 6.857639, 1.410653], [2.822992, 6.871544, 4.386101], [2.820762, 6.864905, 7.325837], [2.834235, 6.956192, 10.261558], [0.132463, 1.750239, 11.737919], [0.126576, 1.695355, 14.744324], [0.127389, 1.740394, 17.759211], [2.663209, 1.809307, 11.740529], [2.650527, 1.798884, 14.744324], [2.658471, 1.812496, 17.750451], [2.71669, 1.955246, -0.012799], [0.050494, 5.863544, 11.709101], [0.090534, 5.911208, 14.744324], [0.055912, 5.857535, 17.788851], [2.794178, 6.049919, 11.850853], [2.817257, 6.12178, 14.744324], [2.798511, 6.088356, 17.7079], [2.774445, 5.835359, -0.133986], [0.080025, 9.644943, 11.747575], [0.07926, 9.643077, 14.744324], [0.072957, 9.627261, 17.766783], [2.625993, 9.762021, 11.747985], [2.624079, 9.744737, 14.744324], [2.620966, 9.761929, 17.750229], [2.628384, 9.772921, -0.031329], [4.206781, 0.03969, 10.251656], [4.202513, 0.016862, 13.242749], [4.19678, 0.011341, 16.247686], [4.199911, 0.033211, 19.251211], [1.429156, 3.65852, 13.220884], [1.408071, 3.660106, 16.247686], [1.487124, 3.69162, 19.383722], [4.177032, 3.840806, 10.034161], [4.284158, 3.800955, 13.229696], [4.276733, 3.821657, 16.247686], [4.161492, 3.843879, 19.458449], [-1.234322, 7.782391, 13.24444], [-1.235292, 7.779988, 16.247686], [-1.273409, 7.73056, 19.251052], [1.242448, 7.912721, 10.252094], [1.276081, 7.917154, 13.239039], [1.28068, 7.917762, 16.247686], [1.28549, 7.882235, 19.254146], [-1.455075, 11.468555, 13.246733], [-1.455391, 11.45367, 16.247686], [-1.43562, 11.495664, 19.242588], [2.932379, 3.961454, 11.683416], [2.890786, 3.980568, 14.744324], [2.915073, 3.9745, 17.802564], [-0.080466, 7.742101, 11.748249], [-0.076581, 7.764045, 14.744324], [-0.089119, 7.732092, 17.764446], [-0.094753, 7.724402, -0.029045], [1.307843, 1.734021, 10.25749], [1.273485, 1.704899, 13.251489], [1.266085, 1.68416, 16.247686], [1.303118, 1.734252, 19.248331], [1.44878, 9.80964, 13.238865], [1.452598, 9.807349, 16.247686], [1.450987, 9.802867, 19.2489], [4.245289, 0.959018, 11.753014], [4.226165, 0.94201, 14.744324], [4.237616, 0.950286, 17.745867], [-1.481434, 10.549441, 11.747486], [-1.487795, 10.538588, 14.744324], [-1.483965, 10.543151, 17.755864], [-1.479468, 10.555561, -0.028092], [0.01345, 4.803529, 10.203317], [0.038155, 4.864722, 13.238786], [0.027445, 4.878456, 16.247686], [0.002107, 4.802567, 19.302651], [2.853891, 7.067192, 13.271195], [2.854489, 7.058875, 16.247686], [2.83227, 6.951718, 19.24017]]}}, "run_times": ["r²SCAN relaxation of a strained layer in the DFT code, 2 runs (20 atoms): 16 to 29 s each on 16 vCPUs (AMD EPYC).", "r²SCAN bands and permittivity of a strained layer in the DFT code, 2 runs (20 atoms): 47 to 64 s each on 16 vCPUs (AMD EPYC).", "r²SCAN, HSE06, dielectric-dependent hybrid and spin–orbit levels of a strained layer in the DFT code, 2 runs (20 atoms): 69 to 236 s each on 16 vCPUs (AMD EPYC, Intel Xeon).", "r²SCAN relaxation of the superlattice (140 atoms): 65 s on 16 vCPUs (AMD EPYC)."]}